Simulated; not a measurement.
{"formula": "Ca3Cu2O4Br2", "space_group": "I4/mmm", "property": "one free layer's structure and bands, and the energy to peel it off the crystal", "method": {"name": "r²SCAN+rVV10, with HSE06 for the gap that is marked so", "program": "dft", "known_error": "Layers with moments or a Hubbard U are all but untested against measurement, and in our tests of r²SCAN+rVV10 on others its exfoliation energies lay within the wide scatter of measurements for three crystals and 35% under the one measurement for a fourth, the gaps of 11 monolayers were on average a fifth narrower than tunnelling spectra give on a substrate (which itself narrows them), and the ionisation energies of three dichalcogenides were within 0.15 eV of the usual values on a substrate, so that with the narrow gaps their affinities came out 0.4 to 0.6 eV too large, while wide-gap BN's ionisation energy was 1.5 eV too small. Those tests were all without HSE06."}, "notes": ["The gap is called direct or indirect in the zone of the layer's magnetic cell.", "The layer's values leave out spin–orbit coupling.", "The free layer keeps the order of spins that it has within the crystal, and no other was tried.", "The shortest contact between the crystal's layers is Br–Br.", "The layer was relaxed with about 14 Å of vacuum between its images, keeping its symmetry, and wasn't tested for distortions or unstable vibrations. Its cell is converged to about 0.3% by its stress, with any steps made between relaxations in fixed cells.", "The space group and the ground state are the bulk crystal's, as are the sizes of the errors in the later notes, though their warnings about the method hold for the layer too.", "The remaining notes are on the crystal's structure and ground state.", "Without a U, the gap in r²SCAN+rVV10 of a compound with moments on an open d shell can be several times too narrow.", "r²SCAN+rVV10 can choose the wrong magnetic order, or give one to a crystal that really has none."], "caution": "Some of these results are doubtful; see the notes after them.", "values": {"exfoliation_energy_meV_per_Å2": 18.4, "exfoliation_energy_meV_per_atom": 25, "layer_band_gap_eV": 0.5, "layer_gap_is_direct": false, "layer_least_direct_gap_eV": 1.33, "layer_valence_top_at": "X", "layer_conduction_bottom_at": "M", "layer_band_gap_hse06_eV": 2.73, "layer_ionisation_energy_eV": 6.0, "layer_electron_affinity_eV": 5.5, "layer_magnetic_order": "antiferromagnetic", "layer_thickness_between_outermost_nuclei_Å": 9.06, "layer_strain_when_freed_percent": -0.2, "layer_spacing_in_the_crystal_Å": 11.71, "shortest_contact_between_layers_Å": 3.83}, "structure": {"free_layer": {"layer_group_in_its_standard_setting": "p4/mmm", "cell": {"a": 5.419, "b": 5.419, "gamma": 90.0}, "columns": ["element", "x", "y", "height_Å", "moment_within_its_sphere_μB"], "atoms": [["Ca", 0.0, 0.0, -3.105, 0.0], ["Ca", 0.5, 0.5, -3.105, 0.0], ["Ca", 0.0, 0.0, 0.0, 0.0], ["Ca", 0.5, 0.5, 0.0, 0.0], ["Ca", 0.0, 0.0, 3.105, 0.0], ["Ca", 0.5, 0.5, 3.105, 0.0], ["Cu", 0.0, 0.5, -1.534, -0.49], ["Cu", 0.5, 0.0, -1.534, 0.49], ["Cu", 0.0, 0.5, 1.534, 0.49], ["Cu", 0.5, 0.0, 1.534, -0.49], ["O", 0.25, 0.25, -1.583, 0.0], ["O", 0.25, 0.75, -1.583, 0.0], ["O", 0.75, 0.25, -1.583, 0.0], ["O", 0.75, 0.75, -1.583, 0.0], ["O", 0.25, 0.25, 1.583, 0.0], ["O", 0.25, 0.75, 1.583, 0.0], ["O", 0.75, 0.25, 1.583, 0.0], ["O", 0.75, 0.75, 1.583, 0.0], ["Br", 0.0, 0.5, -4.53, 0.01], ["Br", 0.5, 0.0, -4.53, -0.01], ["Br", 0.0, 0.5, 4.53, -0.01], ["Br", 0.5, 0.0, 4.53, 0.01]], "relaxed_in": "r²SCAN+rVV10"}, "bulk_crystal": {"cell": {"a": 3.838, "c": 23.416}, "sites": [["Ca", "2a", 0, 0, 0], ["Ca", "4e", 0, 0, 0.1326], ["Cu", "4e", 0, 0, 0.4348], ["O", "8g", 0, 0.5, 0.0675], ["Br", "4e", 0, 0, 0.3078]], "relaxed_in": "r²SCAN+rVV10", "starting_structure": "a calculated one from the Materials Project"}}, "ground_state": {"method": "r²SCAN+rVV10", "program": "dft", "energy_above_hull_meV_per_atom": 0, "magnetic_order": "antiferromagnetic"}, "notes_on_the_results": {"notes": ["Where the edges lie is less sure than the gap, since other valleys may come close.", "In HSE06, by the DFT code, at the same positions and without spin–orbit coupling, the layer's gap is 2.73 eV. The crystal's gap in HSE06 is 2.72 eV.", "The cell given is the layer's magnetic one, with 2 times the area of its chemical cell."]}, "run_times": {"this_property": ["r²SCAN+rVV10 single point, 4 runs (22 atoms, spin-polarised): from 13 s (36 k-points, cell with vacuum) to 36 s (144 k-points) on 16 vCPUs (AMD EPYC), summing to 88 s.", "r²SCAN+rVV10 relaxation in a fixed cell, 3 runs (22 atoms, 36 k-points, spin-polarised, cell with vacuum): from 15 s (4 steps) to 18 s (3 steps) on 16 vCPUs (AMD EPYC), summing to 50 s.", "r²SCAN+rVV10 single point with band energies, 6 runs (22 atoms, 36 k-points, spin-polarised, cell with vacuum): from 18 s (bands at 7 k-points) to 42 s (bands at 42 k-points) on 16 vCPUs (AMD EPYC), summing to 3.3 min.", "HSE06 single point with band energies (22 atoms, 16 k-points, bands at 2 k-points, spin-polarised, cell with vacuum): 51 s on 32 vCPUs (AMD EPYC).", "HSE06 single point with band energies (22 atoms, 20 k-points, bands at 6 k-points, spin-polarised): 65 s on 16 vCPUs (AMD EPYC).", "Together these used 2.2 vCPU-hours."]}}